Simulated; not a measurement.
{"formula": "Pd3Sn2S2", "space_group": "I2_13", "property": "electric field gradients and quadrupole couplings", "method": {"name": "r²SCAN", "program": "dft", "known_error": "In our tests on 74 crystals, 83 quadrupole couplings of various elements lay typically 10% from the measured ones, and within 25% four times in five, though small ones can be far off."}, "notes": ["The gradients are for atoms at rest. Vzz is the tensor's principal value of largest size. A coupling is the size of eQVzz/h, for the isotope's tabulated quadrupole moment Q (Stone, IAEA, INDC(NDS)-0833, 2021).", "Spin–orbit coupling is left out, which can move the gradients at and beside Sn. In our tests it moved some heavy elements' by next to nothing, and Bi's in Bi₂Se₃ by over half."], "caution": "Some of these results are doubtful; see the notes after them.", "values": {"sites": {"Pd": {"Vzz_1e21_V_per_m2": null}, "Sn": {"Vzz_1e21_V_per_m2": 17.6, "asymmetry": 0.0}, "S": {"Vzz_1e21_V_per_m2": -0.47, "asymmetry": 0.0, "Vzz_axis": "along ⟨111⟩", "isotope": "33S", "quadrupole_coupling_size_MHz": 0.796, "highest_NQR_line_MHz": 0.398}}}, "structure": {"cell": {"a": 8.224}, "sites": [["Pd", "12b", 0.2883, 0, 0.25], ["Sn", "8a", -0.0029, -0.0029, -0.0029], ["S", "8a", 0.2815, 0.2815, 0.2815]], "relaxed_in": "r²SCAN", "starting_structure": "a guess, made by putting other elements into another crystal's structure, and relaxing or resizing it with learned potentials"}, "ground_state": {"method": "r²SCAN", "program": "dft", "energy_above_hull_meV_per_atom": 86, "magnetic_order": "none"}, "notes_on_the_results": {"notes": ["In 10²¹ V/m², Vzz comes out as −8.74 (asymmetry 0.05) at Pd. That isn't given as a value, since it's what is left of large parts that cancel, on which our codes have disagreed.", "At S, a coarser mesh of k-points changes the gradient by 5%.", "Among the atoms of S, Vzz lies along 4 different directions.", "By Löwdin's projections, S's p orbital along the axis of Vzz holds 1.52 electrons, and the two across it 1.49 each on average. These counts move charge from anions to cations, so they compare only between sites with like neighbours, and to about 0.03 electron. In our tests an imbalance of under 0.2 electron followed the gradient poorly.", "At Sn, a coarser mesh of k-points may change the gradient by up to a quarter, or by 0.04 × 10²¹ V/m² where it is small.", "The remaining notes are on the crystal's structure and ground state.", "Learned potentials relaxed some other structures of this formula and put them higher, and DFT didn't calculate them, so one may still be lower."]}, "run_times": {"this_property": ["r²SCAN single point with electric field gradients (14 atoms, 9×9×9 k-mesh): 10 s on 16 vCPUs (AMD EPYC).", "r²SCAN single point with electric field gradients (14 atoms, 7×7×7 k-mesh): 16 s on 4 vCPUs (AMD EPYC).", "r²SCAN single point (14 atoms, 7×7×7 k-mesh): 39 s on 4 vCPUs (AMD EPYC).", "Together these used 6.3 vCPU-minutes."]}}